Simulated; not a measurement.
{"formula": "Sc2ZrIr3", "space_group": "Cmmm", "property": "electric field gradients and quadrupole couplings", "method": {"name": "r²SCAN", "program": "dft", "known_error": "These runs use's own PAW data, which differ from the ground state's."}, "notes": ["The gradients are for atoms at rest. Vzz is the tensor's principal value of largest size. A coupling is the size of eQVzz/h, for the isotope's tabulated quadrupole moment Q (Stone, IAEA, INDC(NDS)-0833, 2021). A site's number counts its element's sites in the structure's order.", "Spin–orbit coupling is left out, which can move the gradients at and beside Ir. In our tests it moved some heavy elements' by next to nothing, and Bi's in Bi₂Se₃ by over half."], "caution": "Some of these results are doubtful; see the notes after them.", "values": {"sites": {"Sc": {"Vzz_1e21_V_per_m2": -0.92, "asymmetry": 0.28, "isotope": "45Sc", "quadrupole_coupling_size_MHz": 4.87, "highest_NQR_line_MHz": 1.04}, "Zr": {"Vzz_1e21_V_per_m2": -3.3, "asymmetry": 0.36, "isotope": "91Zr", "quadrupole_coupling_size_MHz": 14.1, "highest_NQR_line_MHz": 4.11}, "Ir1": {"Vzz_1e21_V_per_m2": 8.42, "asymmetry": 0.01, "Vzz_axis": "along c", "isotope": "191Ir", "quadrupole_coupling_size_MHz": 166, "highest_NQR_line_MHz": 83.1}, "Ir2": {"Vzz_1e21_V_per_m2": 8.34, "asymmetry": 0.06, "Vzz_axis": "along c", "isotope": "191Ir", "quadrupole_coupling_size_MHz": 165, "highest_NQR_line_MHz": 82.4}}}, "structure": {"cell": {"a": 4.453, "b": 13.353, "c": 3.442}, "sites": [["Sc", "4i", 0, 0.3309, 0], ["Zr", "2a", 0, 0, 0], ["Ir", "2c", 0.5, 0, 0.5], ["Ir", "4j", 0, 0.1652, 0.5]], "relaxed_in": "r²SCAN", "starting_structure": "a calculated one from the Alexandria database"}, "ground_state": {"method": "r²SCAN", "program": "dft", "energy_above_hull_meV_per_atom": 27, "magnetic_order": "none"}, "notes_on_the_results": {"notes": ["By Löwdin's projections in the DFT code, Ir1's d orbitals hold 8.07 electrons, and dxy + dx²−y² − (dxz + dyz)/2 − dz² is −0.10, with z along the axis of Vzz; Ir2's d orbitals hold 8.10 electrons, and dxy + dx²−y² − (dxz + dyz)/2 − dz² is −0.10, with z along the axis of Vzz. These counts move charge from anions to cations, so they compare only between sites with like neighbours, and to about 0.03 electron. A positive imbalance makes Vzz more positive, but uneven p orbitals, which aren't counted, often outweigh it.", "The gradient at Ir1 and Ir2 is less sure than the known error says.", "At Sc and Zr, a coarser mesh of k-points may change the gradient by up to a quarter, or by 0.04 × 10²¹ V/m² where it is small."]}, "run_times": {"this_property": ["r²SCAN single point with electric field gradients (6 atoms, 3,900 k-points): 60 s on 4 vCPUs (Intel Xeon).", "r²SCAN single point with electric field gradients on a coarser k-mesh as a check (6 atoms, 1,800 k-points): 26 s on 4 vCPUs (Intel Xeon).", "r²SCAN single point (6 atoms, 864 k-points): 36 s on 4 vCPUs (Intel Xeon).", "Together these used 8.1 vCPU-minutes."]}}